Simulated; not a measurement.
{"formula": "K2CuP4O12", "space_group": "Cc", "property": "effective masses", "method": {"name": "r²SCAN without spin–orbit coupling or phonons, as the bare bands' conductivity masses, averaged over each edge's carriers at 300 K", "program": "The DFT code and BoltzTraP2 26.3.1", "known_error": "We have no test on magnets or on bands as narrow as its electrons' and holes', whose masses depend strongly on the functional, and whose real carriers often hop as small polarons."}, "notes": ["A carrier's mass is the harmonic mean over directions.", "The distance to the next band is the least at one k-point, among the states within 0.1 eV of the edge.", "A density-of-states mass is that of one band with both spins which would hold as many carriers.", "The moments are held in their order, which a real crystal may have lost at 300 K. Another order, even of nearly the same energy, can halve or double a heavy mass.", "Values are capped at 50 mₑ. A heavier mass is only rough, and the interpolation's noise can make it far too light.", "Coordinates of k are in the reciprocal axes of the conventional cell.", "The remaining notes are on the crystal's structure and ground state.", "r²SCAN can choose the wrong magnetic order, or give one to a crystal that really has none."], "caution": "Some of these results are doubtful; see the notes after them.", "structure": {"cell": {"a": 10.908, "b": 12.197, "c": 7.946, "beta": 100.23}, "sites": [["K", "4a", 0, 0.1285, 0], ["K", "4a", 0.1964, 0.361, 0.8059], ["Cu", "4a", 0.3636, 0.159, 0.1501], ["P", "4a", 0.0268, 0.1583, 0.48], ["P", "4a", 0.1834, 0.3144, 0.3223], ["P", "4a", 0.2477, 0.0698, 0.7317], ["P", "4a", 0.4799, 0.074, 0.5944], ["O", "4a", -0.0023, 0.353, 0.9519], ["O", "4a", 0.0777, 0.2238, 0.3306], ["O", "4a", 0.0988, 0.4176, 0.2472], ["O", "4a", 0.1458, 0.0877, 0.5621], ["O", "4a", 0.2158, 0.1354, 0.8745], ["O", "4a", 0.2533, 0.2793, 0.1843], ["O", "4a", 0.2524, 0.3438, 0.4929], ["O", "4a", 0.2621, 0.0521, 0.2489], ["O", "4a", 0.3699, 0.1231, 0.6802], ["O", "4a", 0.4326, 0.419, 0.8911], ["O", "4a", 0.4622, 0.0466, 0.0643], ["O", "4a", 0.4957, 0.2645, 0.1131]], "relaxed_in": "r²SCAN", "starting_structure": "a calculated one from the Materials Project"}, "values": {"electron_mass_mₑ": "over 50", "electron_masses_by_direction_mₑ": {"at 17° from a": "over 50", "along b": "over 50", "at 17° from the normal to the ab plane": "over 50"}, "electron_density_of_states_mass_mₑ": 21, "effective_density_of_conduction_states_at_300_K_per_cm3": 2.3e+21, "conduction_bottom_at": "zone-boundary point k = (0, 1, 0)", "distance_to_the_next_conduction_band_of_its_spin_eV": 0.0, "distance_to_the_conduction_bottom_of_the_other_spin_eV": 3.34, "hole_mass_mₑ": "over 50", "hole_masses_by_direction_mₑ": {"at 14° from [101]": 41, "at 4° from [10−1]": "over 50", "along b": "over 50"}, "hole_density_of_states_mass_mₑ": 12, "effective_density_of_valence_states_at_300_K_per_cm3": 1.1e+21, "valence_top_at": "Γ", "distance_to_the_next_valence_band_of_its_spin_eV": 0.0, "distance_to_the_valence_top_of_the_other_spin_eV": 0.46}, "ground_state": {"method": "r²SCAN", "program": "dft", "energy_above_hull_meV_per_atom": 0, "magnetic_order": "ferromagnetic", "kind_of_order_is_decided_in_this_method": false}, "notes_on_the_results": {"notes": ["Electrons, whose edge lies at the zone-boundary point k = (0, 1, 0): 170 mₑ at 17° from a, 190 along b and 680 at 17° from the normal to the ab plane, with a harmonic mean of 230. Their density-of-states mass, that of one band with both spins which would hold as many carriers as all their valleys do, is 20.6 mₑ. At the edge's own wavevector, the next band of its spin lies 0.01 eV higher. Among the states within 0.1 eV of the edge, that vertical distance falls to zero. The other spin's edge lies about 3.34 eV higher.", "Holes, whose edge lies at Γ: 41.2 mₑ at 14° from [101], 110 at 4° from [10−1] and 200 along b, with a harmonic mean of 78. Their density-of-states mass, that of one band with both spins which would hold as many carriers as all their valleys do, is 12.1 mₑ. At the edge's own wavevector, the next band of its spin lies 0.05 eV lower. Among the states within 0.1 eV of the edge, that vertical distance falls to zero. The other spin's edge lies about 0.46 eV lower.", "The gap of these bands, 1.77 eV, is well under HSE06's, 4.67, but HSE06 can overstate the gaps of such compounds, so either may be the nearer.", "The remaining notes are on the crystal's structure and ground state.", "The magnetic order is undecided, since the lowest states are too close to rank with confidence.", "Without a U, the gap in r²SCAN of a compound with moments on an open d shell can be several times too narrow."]}, "run_times": {"this_property": ["r²SCAN single point with band energies, 4 runs (38 atoms, 75 k-points, spin-polarised): from 67 s (bands at 33 k-points) to 5.2 min (bands at 320 k-points) on 16 vCPUs (AMD EPYC), summing to 13 min.", "BoltzTraP2, band interpolation and Boltzmann transport (38 atoms, 6 bands, 33 irreducible k-points): 3 s on 4 vCPUs (AMD EPYC).", "Together these used 3.4 vCPU-hours."]}}